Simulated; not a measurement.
{"formula": "K2FeF5·H2O", "space_group": "C2/c", "property": "band gap and magnetic moments under pressure", "method": {"name": "r²SCAN+U (U = 2.5 eV on Fe), from cells of slightly less and more volume with the shape and atoms relaxed, at 0 K", "program": "dft", "known_error": "In our tests of r²SCAN on nine mostly stiff crystals without moments, the gap's dE/d ln V was on average 1.0 eV from the measured one and its dE/dP 7 meV per GPa, though a soft crystal's error per GPa can be many times that, and those tests say nothing of a magnet's slopes."}, "notes": ["The remaining notes are on the crystal's structure and ground state.", "In our tests on five chlorides and bromides, the gap in r²SCAN with a U was up to 1.5 eV too narrow. We have tested no fluoride, whose gap may be several eV too narrow.", "r²SCAN+U can choose the wrong magnetic order, or give one to a crystal that really has none."], "caution": "Some of these results are doubtful; see the notes after them.", "structure": {"cell": {"a": 9.714, "b": 7.879, "c": 7.868, "beta": 97.92}, "sites": [["K", "8f", 0.2027, 0.004, 0.0381], ["Fe", "4e", 0, 0.2958, 0.25], ["O", "4e", 0, 0.5581, 0.25], ["H", "8f", 0.0293, 0.3729, 0.6564], ["F", "4e", 0, 0.0512, 0.25], ["F", "8f", 0.0793, 0.2959, 0.4911], ["F", "8f", 0.1843, 0.3063, 0.1871]], "relaxed_in": "r²SCAN+U (U = 2.5 eV on Fe)", "starting_structure": "a calculated one from the Materials Project"}, "values": {"gap_slope_with_pressure_meV_per_GPa": -17.4, "gap_slope_with_log_volume_eV": 0.5, "least_direct_gap_slope_with_log_volume_eV": 0.49, "log_moment_slope_with_log_volume": 0.01, "hydrostatic_bulk_modulus_GPa": 28.6}, "ground_state": {"method": "r²SCAN+U", "program": "dft", "energy_above_hull_meV_per_atom": 2, "band_gap_eV": 3.81, "magnetic_order": "antiferromagnetic"}, "notes_on_the_results": {"notes": ["With 2% less and more volume (steps of 0.02 in ln V), and the shape and atoms relaxed, in the same magnetic order, the pressure changes by +0.59 and −0.56 GPa, which is a bulk modulus of 28.6 GPa. Each 1% of volume changes a by 0.61%, b by 0.36% and c by 0.01%, and the angles too.", "The r²SCAN+U gap changes by −11 meV when squeezed and by +9 meV when stretched, so dE/d ln V is 0.50 eV and dE/dP is −17.4 meV per GPa.", "The gap stays direct, so the least direct gap has nearly the same slope.", "The integral of the spin density's size, which is 0.46 μB per atom, changes by −0.01% when squeezed and by +0.01% when stretched, so d ln m/d ln V is 0.01.", "Its elastic constants didn't settle whether the structure is mechanically stable, and these results are for it with its symmetry kept.", "A slope of under 1 eV in the volume is within the method's error, so even its sign is unsure."]}, "run_times": {"this_property": ["r²SCAN+U relaxation in a fixed cell, 9 runs (22 atoms, 147 k-points, spin-polarised): from 38 s (1 step) to 92 s (5 steps) on 16 vCPUs (AMD EPYC), summing to 9.9 min.", "r²SCAN+U single point with band energies, 3 runs (22 atoms, 147 k-points, spin-polarised): from 36 s (bands at 52 k-points) to 45 s (bands at 44 k-points) on 16 vCPUs (AMD EPYC), summing to 2.0 min.", "Together these used 3.2 vCPU-hours."]}}